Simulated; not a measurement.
{"formula": "SnMoO2", "space_group": "P2/c", "property": "a calculation that gave no result", "of": {"calculation": "magnetocrystalline anisotropy", "settings": {"functional": "r2SCAN", "self-consistent": false}}, "method": {"name": "magnetocrystalline anisotropy, for the crystal as relaxed in r²SCAN+U+rVV10 (U = 2.7 eV on Mo)", "program": "our DFT code"}, "notes": ["The remaining notes are on the crystal's structure and ground state.", "r²SCAN+U+rVV10 can choose the wrong magnetic order, or give one to a crystal that really has none.", "In r²SCAN+U, our DFT code puts Mo₂O₃, of which our lists have no measured sample, 0.2 eV per Mo below a mixture of Mo and MoO₂, while VASP, whose U acts on differently defined d orbitals, puts it 0.1 above. So the energy of a reaction in which trivalent Mo changes its valence is unsure by a few tenths of an eV per Mo, which can bear on the energy above the hull."], "caution": "The crystal's structure or ground state is in some doubt; see the notes after the results.", "structure": {"cell": {"a": 6.972, "b": 3.18, "c": 5.63, "beta": 106.07}, "sites": [["Sn", "2e", 0, 0.2299, 0.25], ["Mo", "2f", 0.5, 0.7373, 0.25], ["O", "4g", 0.3407, 0.2366, 0.3658]], "relaxed_in": "r²SCAN+U+rVV10 (U = 2.7 eV on Mo)", "starting_structure": "a calculated one from the Alexandria database"}, "ground_state": {"method": "r²SCAN+U+rVV10", "program": "our DFT code", "energy_above_hull_meV_per_atom": 67, "magnetic_order": "antiferromagnetic"}, "notes_on_the_results": {"notes": ["The anisotropy is not settled, since the spins' response to spin–orbit coupling could not be solved.", "The remaining notes are on the crystal's structure and ground state.", "The crystal's relaxation began in space group P3m1 with 4 atoms in the primitive cell, and didn't keep that symmetry.", "The crystal comes out as a metal with its U, which suits insulators: a U favours moments, and an order of charges or orbitals that would open a gap can be missed.", "A U works against bonds between atoms of Mo or W, and favours moments in their place: in our tests with r²SCAN, it removed the pairs of MoO₂'s measured structure, and took the real La₂Mo₂O₇ from 9 to 67 meV per atom above the hull. Here such atoms have moments and lie near enough to bond, so those moments, the structure and any gap may be false, and the crystal may seem more stable than it is."]}, "run_times": {"this_calculation": ["Our DFT code, r²SCAN single point with force-theorem magnetic anisotropy, stopped by an error (16 atoms, 160 k-points, spin-polarised): 73 s on 16 vCPUs (AMD EPYC)."]}}